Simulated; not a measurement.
{"formula": "La3Pd4Si4", "space_group": "Immm", "property": "orbital make-up of the electronic states", "method": {"name": "r²SCAN, with Löwdin's projections of the states", "program": "our DFT code", "known_error": "In our tests on 61 crystals, our DFT code and VASP agreed within 0.05 eV on a centre and 1 point on a share nine times in ten, but another choice of orbitals often changes a share by 10 to 60% of itself, and typically moves a centre by 0.1 eV, or by 0.3 for an early metal's d and 0.7 for a metal's p."}, "notes": ["Our DFT code projects the states on free atoms' orbitals, made orthogonal by Löwdin's method, and our own script averages over energy, so counts and shares are approximate.", "A shell's centre is the mean energy of the middle 80% of its filled states, over all its element's atoms, and its marks are the means around their 10% and 90% points. Its count includes its share of the bonds, so a formally empty shell has one too.", "Energies are from the Fermi level, and states are counted down to −12 eV, or −17 for La 5d and Si 3p. A shell may have gaps between its marks, so its centre is a mean and needn't be a level. Weight in a distant band can pull a mark far out, and the centre too.", "Densities of states are of both spins, and are converged to about 5%, except beside narrow peaks and in dips. Those at the Fermi level are averaged over about 0.1 eV, so beside a steep edge they take in its tail.", "The rest of the states lies in shells that aren't named, such as most elements' outer s, or in no orbital, as between the atoms. Most metals' empty p shells aren't projected on, so their neighbours' counts and shares take in part of that weight.", "The d shell of La is wide enough to take in part of the neighbours' states, so its weight in the filled states and at the Fermi level can be too high.", "The f shell of La is empty in the free atom, so its count is mixed in from other states, and its weight in the filled states and at the Fermi level depends much on the projection."], "values": {"filled_shells": {"La 5d": {"electrons_per_atom": 2.1, "centre_eV": -2.43, "lower_mark_eV": -7.0, "upper_mark_eV": -0.2}, "La 4f": {"electrons_per_atom": 0.2, "centre_eV": -1.88, "lower_mark_eV": -4.9, "upper_mark_eV": -0.2}, "Pd 4d": {"electrons_per_atom": 9.2, "centre_eV": -3.67, "lower_mark_eV": -5.1, "upper_mark_eV": -2.1}, "Si 3p": {"electrons_per_atom": 2.9, "centre_eV": -2.79, "lower_mark_eV": -5.5, "upper_mark_eV": -0.4}}, "states_at_the_fermi_level_per_eV_per_atom": 0.68, "mean_states_per_eV_per_atom_in_ranges_from_the_fermi_level": {"−1.5 to 0 eV": 0.6, "−0.3 to 0 eV": 0.71, "0 to 0.3 eV": 0.59, "0 to 1.5 eV": 0.49}, "shares_at_the_fermi_level_percent": {"La 5d": 38, "Si 3p": 32, "Pd 4d": 16, "La 4f": 4, "the rest": 10}, "states_at_the_fermi_level_per_eV_per_atom_of_its_element": {"La 5d": 0.96, "La 4f": 0.091, "Pd 4d": 0.3, "Si 3p": 0.61}}, "structure": {"cell": {"a": 4.271, "b": 4.294, "c": 24.61}, "sites": [["La", "2a", 0, 0, 0], ["La", "4j", 0.5, 0, 0.3528], ["Pd", "4i", 0, 0, 0.2485], ["Pd", "4j", 0.5, 0, 0.0987], ["Si", "4i", 0, 0, 0.4511], ["Si", "4j", 0.5, 0, 0.1988]], "relaxed_in": "r²SCAN", "starting_structure": "a calculated one from the Materials Project"}, "ground_state": {"method": "r²SCAN", "program": "our DFT code", "energy_above_hull_meV_per_atom": 0, "magnetic_order": "none"}, "notes_on_the_results": {"notes": ["Within 1.5 eV of the Fermi level the density of states, per eV and atom and averaged over about 0.1 eV, is highest (0.72) at −1.10 eV. Within 1.5 eV of the Fermi level it is lowest (0.35) at the upper end of that range."]}, "run_times": {"this_property": ["Our DFT code, r²SCAN single point with density of states (11 atoms, 9×9×9 k-mesh, 16×16×16 k-mesh for the density of states): 92 s on 16 vCPUs (Intel Xeon)."]}}